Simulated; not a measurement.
{"formula": "LiAlSiO4·H2O", "space_group": "Pna2_1", "property": "lattice thermal conductivity", "of": {"temperature_K": 600}, "method": {"name": "the phonons' Boltzmann equation with three-phonon, four-phonon and isotope scattering, and wave-like tunnelling between branches, on forces from r²SCAN", "program": "The DFT code, phono3py 4.13 and FourPhonon 1.3, with our own scripts for the force constants", "known_error": "In our tests near 300 K, some in PBEsol, crystals that were too anharmonic for this method or had imaginary modes came out at 0.3 to 4 times the measured value."}, "notes": ["An element's sites are numbered in the order in which the structure lists them.", "Wavevectors q are in the reciprocal axes of the conventional cell.", "The remaining notes are on the crystal's structure and ground state.", "The gap in r²SCAN is typically 20 to 30% too narrow, by our tests."], "caution": "Some of these results are doubtful; see the notes after them.", "structure": {"cell": {"a": 10.465, "b": 8.122, "c": 4.962}, "sites": [["Li", "4a", 0.1907, 0.1857, 0], ["Al", "4a", 0.1549, 0.5852, 0.0061], ["H", "4a", -0.019, 0.0471, 0.123], ["H", "4a", 0.0255, 0.8307, 0.3732], ["Si", "4a", 0.1441, 0.3751, 0.5072], ["O", "4a", 0.0042, 0.6662, 0.069], ["O", "4a", 0.0233, 0.0816, 0.9578], ["O", "4a", 0.1724, 0.3989, 0.1866], ["O", "4a", 0.184, 0.5447, 0.6639], ["O", "4a", 0.2305, 0.2245, 0.6222]], "relaxed_in": "r²SCAN", "starting_structure": "a measured one from the Crystallography Open Database"}, "values": {"conductivity_W_per_m_K": null}, "ground_state": {"method": "r²SCAN", "program": "dft", "energy_above_hull_meV_per_atom": 5, "magnetic_order": "none"}, "notes_on_the_results": {"notes": ["The conductivity isn't settled, since at 600 K the calculated widths of its phonons are on average 86.3% of their frequencies, counting none as over 100%, and we trust this perturbation theory only up to 8%. Without four-phonon scattering, whose calculated rates are unsure once they are so high, the mean width would be 14.4%. The fitted force constants give no imaginary phonon.", "The solution itself came to 2.04 W/(m K), as a mean over directions. That and the figures below may be far off, and count as no values. In our tests, crystals that were too anharmonic mostly came out at 0.4 to 0.9 times their measured conductivities, but CuI at 4 times. The force constants were fitted to the forces in 70 randomly displaced supercells, with Born charges found by perturbation theory with r²SCAN.", "By direction, the solution came to 1.44 W/(m K) along a, 1.86 along b and 2.83 along c.", "The heat capacity is 3.13 MJ/(m³ K). In displacements as large as classical thermal motion's, the cubic forces are 23% of the harmonic ones. The strongest bonds set that figure, which says little of a loosely held atom. Over all the modes, most of which carry little heat, the phonons' widths are on average 86.3% of their frequencies, and would be 14.4% without four-phonon scattering. Four-phonon collisions make 85% of the scattering of those that carry the heat.", "Half of the heat is carried by phonons below 223 cm⁻¹, and nine tenths below 1044, in a spectrum that reaches 3687 and whose widest gap runs from 1568 to 3544. Half is carried by free paths of over 0.15 nm, in modes that hold 1.9% of the heat capacity. Half is carried by phonons that are faster than 2.0 km/s, and half by those that live longer than 0.10 ps. These medians follow whichever modes still carry the heat, so more scattering can raise them.", "By frequency, in steps of 200 cm⁻¹ from zero, the shares of the heat are 47, 17, 3, 4, 17 and 12%. By branch, counted from the lowest at each wavevector, the first 6 carry 25, 8, 1, 1, 0 and 0%, and the other 114 together 65%.", "These are the 8 modes with the largest shares of the heat on this mesh of 105 wavevectors, each with its number of equivalent wavevectors, its frequency, speed and lifetime, and their joint share: branch 1 at q = (0, 0, 1/7), ×2, 34 cm⁻¹, 3.5 km/s, 0.70 ps, 9.8%; branch 1 at q = (0, 1/5, 1/7), ×4, 48 cm⁻¹, 3.6 km/s, 0.22 ps, 5.3%; branch 1 at q = (1/3, 1/5, 0), ×4, 42 cm⁻¹, 3.4 km/s, 0.17 ps, 3.9%; branch 2 at q = (0, 0, 1/7), ×2, 43 cm⁻¹, 4.3 km/s, 0.18 ps, 3.8%; branch 2 at q = (0, 1/5, 1/7), ×4, 50 cm⁻¹, 3.7 km/s, 0.09 ps, 2.3%; branch 1 at q = (0, 1/5, 0), ×2, 34 cm⁻¹, 4.1 km/s, 0.13 ps, 2.0%; branch 1 at q = (1/3, 2/5, 0), ×4, 60 cm⁻¹, 3.0 km/s, 0.10 ps, 1.3%; branch 1 at q = (1/3, 0, 0), ×2, 35 cm⁻¹, 3.1 km/s, 0.08 ps, 1.1%. The modes nearest Γ also stand for the longer waves that the mesh misses, so their shares, and those of the lowest frequencies, depend on the mesh. The four-phonon rates are sampled at random, so the lifetime and share of a mode that is scattered mostly that way can be far off.", "It would be 30% higher without four-phonon scattering, the same with one isotope of each element, and the same by relaxation times, which treat every collision as resisting the flow. Tunnelling between modes gives 99% of it, or 2.0 W/(m K), which is left out of the shares of the heat above. In grains of 100 nm, whose walls scatter every phonon, it is 2.04 W/(m K), or 100% as much. That includes 2.0 W/(m K) of tunnelling, which was calculated again with the walls' scattering added to the modes' widths. Of the heat in those grains, tunnelling aside, half is carried below 225 cm⁻¹ and nine tenths below 1044, and the lowest three branches carry 33%. With tunnelling, the conductivity within such a grain is 1.44 W/(m K) along a, 1.86 along b and 2.83 along c. Tunnelling isn't calculated again for the mean values without four-phonon scattering and with one isotope of each element, but is held at 2.0 W/(m K).", "By the fitted force constants, the lowest optical mode at Γ is 53 cm⁻¹, with 64% of its kinetic energy on O (28% on O5 and 12% on O2), 16% on Si and 13% on Al; and the lowest mode of the waves that double the cell, at q = (1/2, 0, 0), is 51 cm⁻¹, moving the atoms mostly along c, with 61% of its kinetic energy on O (25% on O2 and 10% on O5), 15% on Si and 14% on Al. A mode can be low because its atoms are heavy, so these shares needn't show which atom is held most loosely.", "At 600 K its phonons are strongly damped. Heat then also shifts their frequencies, which is left out, and can change the value by a third or more. The widths and the four-phonon share may be too high, and the conductivity too low, since the crystal has stiff bonds, with phonons up to 3687 cm⁻¹, and where such bonds swing, as in a molecular ion, this method can overstate four-phonon scattering. Hydrogen's zero-point motion is large, and its effect on the force constants is left out. In our test, r²SCAN gave LiH 1.5 times its measured conductivity, and NaH 3 times a pressed pellet's.", "A separate calculation of its harmonic spectrum, by frozen waves, found no imaginary mode at its own wavevectors."]}, "run_times": {"this_property": ["Drawing of randomly displaced supercells: 5 s on 4 vCPUs (AMD EPYC).", "r²SCAN single point, 74 runs: from 5 s (120 atoms, 3 k-points) to 36 s (200 atoms, 3 k-points) on 16 vCPUs, summing to 21 min.", "r²SCAN DFPT permittivity and Born charges with their ground state (40 atoms, 24 k-points, further k-points of its own for the field's response): 22 s on 16 vCPUs (Intel Xeon).", "phono3py and FourPhonon, phonon Boltzmann transport with three-phonon scattering and randomly sampled four-phonon processes, after a fit of force constants to given forces (40 atoms, 105 three-phonon q-points): 12 min on 16 vCPUs (AMD EPYC).", "Together these used 8.9 vCPU-hours."]}}